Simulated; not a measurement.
{"formula": "Mg4Cu2Zn", "space_group": "R-3m", "property": "electric field gradients and quadrupole couplings", "method": {"name": "r²SCAN", "program": "dft", "known_error": "In our tests on 74 crystals, 83 quadrupole couplings of various elements lay typically 10% from the measured ones, and within 25% four times in five, though small ones can be far off."}, "caution": "Some of these results are doubtful; see the notes after them.", "structure": {"cell": {"a": 4.47, "c": 21.257}, "sites": [["Mg", "6c", 0, 0, 0.1301], ["Mg", "6c", 0, 0, 0.3834], ["Cu", "6c", 0, 0, 0.2571], ["Zn", "3a", 0, 0, 0]], "relaxed_in": "r²SCAN", "starting_structure": "a calculated one from the Alexandria database"}, "values": {"sites": null}, "ground_state": {"method": "r²SCAN", "program": "dft", "energy_above_hull_meV_per_atom": 101, "magnetic_order": "none"}, "notes_on_the_results": {"notes": ["The gradients are for atoms at rest. Vzz is the tensor's principal value of largest size, in 10²¹ V/m², and η its asymmetry. C_Q is the size of eQVzz/h, for ⁶³Cu, which has spin 3/2 and Q = −220 mb (Stone, IAEA, INDC(NDS)-0833, 2021). A site's number counts its element's sites in the structure's order. None is given as a value, since a gradient at Cu didn't settle.", "The gradient at Cu didn't settle, since its Vzz of about +0.01 changes by 0.04 on a coarser mesh of k-points.", "Vzz at other sites: Mg1 −1.04, Mg2 +1.13, Zn +0.13. Vzz at Zn is unsure, since it changes much with the k-points.", "At another element's site that isn't called unsure, a coarser mesh of k-points may change the gradient by up to a quarter, or by 0.04 × 10²¹ V/m² where it is small."]}, "run_times": {"this_property": ["r²SCAN single point with electric field gradients (7 atoms, 4,000 k-points): 17 s on 16 vCPUs (Intel Xeon).", "r²SCAN single point with electric field gradients (7 atoms, 1,568 k-points): 28 s on 4 vCPUs (Intel Xeon).", "Together these used 6.4 vCPU-minutes."]}}